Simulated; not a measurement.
{"series": "Core levels after adsorption of Ta(NMe2)5 on the metals, nitrides and oxides that meet in selective deposition", "what_changes": "the surface", "about": "These values are gathered from the members' own records, and the series may have further members that aren't given here. A pair of members is compared in the methods that have both. The methods disagree on it if two put it in opposite orders, each by more than any stated margin, and it's otherwise too close to tell if one is within that margin. Signs are counted likewise. A percentage is null where the mean size is within the margin. Agreement between methods doesn't show that they're right.", "quantities": [{"quantity": "Ta 4f7/2 binding energy from the Fermi level, in eV", "methods_and_checks": ["Plane-wave PAW DFT in VASP 6.6.1, as the difference of total energies with and without a core hole, corrected on a surface for the hole's periodic images. Each functional takes the same structure, which r²SCAN+rVV10 in our DFT code relaxed, mostly from a learned potential's proposal. Each element's binding energies are tied to one measured line, so the functionals' agreement on their size shows little, and it's their changes between members that test them. The runs have a frozen core, and on our test molecules r²SCAN's 2p shifts of Al, Si, P and S were on average 6 to 7% larger than all-electron PySCF's, by up to 0.6 eV, and some metals' were off by as large a share or more. A small shift whose initial- and final-state parts nearly cancel can be off by a larger one. A member with unlike atoms of an element gives the sort that its note names. Unless the quantity names an element, that atom can be of another element from one member to the next, as the one that binds comes first. Outside metals each face has its own zero, its vacuum level, so a change of binding energy between faces includes that of their potentials, and spectra wouldn't show it as it stands. Members can differ in their site and coverage, and their own records have the known errors."], "members": [{"member": "bare Ru(0001)", "note": "4f7/2 of Ta in Ta(NMe2)5, bonded to 5 N, and to 2 Ru of the surface; its sort is unchecked against measurements", "r²SCAN": 24.29, "RPBE": 24.04, "PBEsol": 23.94}, {"member": "Ru(0001), with a quarter layer of O in hcp hollows (2×2)", "note": "4f7/2 of Ta in Ta(NMe2)5, bonded to 5 N; its sort is unchecked against measurements", "r²SCAN": 24.53, "RPBE": 24.25, "PBEsol": 24.03}, {"member": "bare Mo(110)", "note": "4f7/2 of Ta in Ta(NMe2)5, bonded to 5 N, and to 4 Mo of the surface; its own record has a doubt; its sort is unchecked against measurements", "r²SCAN": 23.83, "RPBE": 23.63, "PBEsol": 23.55}, {"member": "bare W(110)", "note": "4f7/2 of Ta in Ta(NMe2)5, bonded to 5 N, and to 3 W of the surface; its own record has a doubt; its sort is unchecked against measurements", "r²SCAN": 23.9, "RPBE": 23.68, "PBEsol": 23.61}, {"member": "bare TiN(100)", "note": "4f7/2 of Ta in Ta(NMe2)5, bonded to 5 N, and to N of the surface; its sort is unchecked against measurements", "r²SCAN": 24.44, "RPBE": 24.21, "PBEsol": 24.14}], "agreement": {"margin": 0.1, "all methods": {"on_each_member's_sign": {"agree": 5, "disagree": 0}, "on_each_pair's_order": {"agree": 7, "disagree": 0, "too_close_to_tell": 3}}, "RPBE against r²SCAN": {"on_each_member's_sign": {"agree": 5, "disagree": 0}, "on_each_pair's_order": {"agree": 8, "disagree": 0, "too_close_to_tell": 2}, "mean_difference": -0.236, "mean_absolute_difference_as_percent_of_the_mean_size": 1.0, "mean_absolute_difference_in_changes_between_members_as_percent_of_their_mean_size": 9.8}, "PBEsol against r²SCAN": {"on_each_member's_sign": {"agree": 5, "disagree": 0}, "on_each_pair's_order": {"agree": 7, "disagree": 0, "too_close_to_tell": 3}, "mean_difference": -0.344, "mean_absolute_difference_as_percent_of_the_mean_size": 1.4, "mean_absolute_difference_in_changes_between_members_as_percent_of_their_mean_size": 25.8}}}, {"quantity": "shift from free Ta(NMe2)5's Ta bonded to 5 N, in eV", "methods_and_checks": ["Plane-wave PAW DFT in VASP 6.6.1, as the difference of total energies with and without a core hole, corrected on a surface for the hole's periodic images. Each functional takes the same structure, which r²SCAN+rVV10 in our DFT code relaxed, mostly from a learned potential's proposal. Each element's binding energies are tied to one measured line, so the functionals' agreement on their size shows little, and it's their changes between members that test them. The runs have a frozen core, and on our test molecules r²SCAN's 2p shifts of Al, Si, P and S were on average 6 to 7% larger than all-electron PySCF's, by up to 0.6 eV, and some metals' were off by as large a share or more. A small shift whose initial- and final-state parts nearly cancel can be off by a larger one. A member with unlike atoms of an element gives the sort that its note names. Unless the quantity names an element, that atom can be of another element from one member to the next, as the one that binds comes first. Outside metals each face has its own zero, its vacuum level, so a change of binding energy between faces includes that of their potentials, and spectra wouldn't show it as it stands. Members can differ in their site and coverage, and their own records have the known errors."], "members": [{"member": "bare Ru(0001)", "note": "4f7/2 of Ta in Ta(NMe2)5, bonded to 5 N, and to 2 Ru of the surface; counted from free Ta(NMe2)5's Ta bonded to 5 N; its sort is unchecked against measurements", "r²SCAN": -0.04, "RPBE": -0.1, "PBEsol": 0.21}, {"member": "Ru(0001), with a quarter layer of O in hcp hollows (2×2)", "note": "4f7/2 of Ta in Ta(NMe2)5, bonded to 5 N; counted from free Ta(NMe2)5's Ta bonded to 5 N; its sort is unchecked against measurements", "r²SCAN": 0.37, "RPBE": 0.26, "PBEsol": 0.44}, {"member": "bare Mo(110)", "note": "4f7/2 of Ta in Ta(NMe2)5, bonded to 5 N, and to 4 Mo of the surface; counted from free Ta(NMe2)5's Ta bonded to 5 N; its own record has a doubt; its sort is unchecked against measurements", "r²SCAN": -0.91, "RPBE": -0.93, "PBEsol": -0.6}, {"member": "bare W(110)", "note": "4f7/2 of Ta in Ta(NMe2)5, bonded to 5 N, and to 3 W of the surface; counted from free Ta(NMe2)5's Ta bonded to 5 N; its own record has a doubt; its sort is unchecked against measurements", "r²SCAN": -0.56, "RPBE": -0.64, "PBEsol": -0.37}, {"member": "bare TiN(100)", "note": "4f7/2 of Ta in Ta(NMe2)5, bonded to 5 N, and to N of the surface; counted from free Ta(NMe2)5's Ta bonded to 5 N; its sort is unchecked against measurements", "r²SCAN": -2.23, "RPBE": -2.17, "PBEsol": -1.85}, {"member": "Si(100)-(2×1), with one H on each dimer atom", "note": "4f7/2 of Ta in Ta(NMe2)5 (which has no bond to the surface), bonded to 5 N; counted from free Ta(NMe2)5's Ta bonded to 5 N; its sort is unchecked against measurements", "r²SCAN": -0.68, "HSE06": -0.72, "PBEsol": -0.71}, {"member": "β-Si₃N₄(0001) with 6.0 NH₂ and 6.0 NH per nm²", "note": "4f7/2 of Ta in Ta(NMe2)5 (which has no bond to the surface), bonded to 5 N; counted from free Ta(NMe2)5's Ta bonded to 5 N; its sort is unchecked against measurements", "r²SCAN": -0.74, "HSE06": -0.75, "PBEsol": -0.78}, {"member": "hydroxylated α-Al₂O₃(0001), with 15.3 bridging OH per nm²", "note": "4f7/2 of Ta in Ta(NMe2)5 (which has no bond to the surface), bonded to 5 N; counted from free Ta(NMe2)5's Ta bonded to 5 N; its sort is unchecked against measurements", "r²SCAN": -0.65, "HSE06": -0.66, "PBEsol": -0.7}, {"member": "hydroxylated monoclinic HfO₂(-111), with 2.3 terminal OH and 2.3 bridging OH per nm²", "note": "4f7/2 of Ta in Ta(NMe2)5, bonded to 5 N, and to O of the surface; counted from free Ta(NMe2)5's Ta bonded to 5 N; its sort is unchecked against measurements", "r²SCAN": -0.2, "HSE06": -0.2, "PBEsol": -0.27}, {"member": "amorphous SiO₂ with 4.1 OH per nm²", "note": "4f7/2 of Ta in Ta(NMe2)5 (which has no bond to the surface), bonded to 5 N; counted from free Ta(NMe2)5's Ta bonded to 5 N; its sort is unchecked against measurements", "r²SCAN": 0.08, "HSE06": 0.06, "PBEsol": 0.04}, {"member": "α-cristobalite SiO₂(101) with 4.9 single silanols per nm²", "note": "4f7/2 of Ta in Ta(NMe2)5 (which has no bond to the surface), bonded to 5 N; counted from free Ta(NMe2)5's Ta bonded to 5 N; its sort is unchecked against measurements", "r²SCAN": 0.05, "HSE06": 0.05, "PBEsol": 0.01}], "agreement": {"margin": 0.1, "all methods": {"on_each_member's_sign": {"agree": 8, "disagree": 0, "too_close_to_tell": 3}, "on_each_pair's_order": {"agree": 44, "disagree": 3, "too_close_to_tell": 8}}, "PBEsol against r²SCAN": {"on_each_member's_sign": {"agree": 8, "disagree": 0, "too_close_to_tell": 3}, "on_each_pair's_order": {"agree": 44, "disagree": 3, "too_close_to_tell": 8}, "mean_difference": 0.0845, "mean_absolute_difference_as_percent_of_the_mean_size": 22.6, "mean_absolute_difference_in_changes_between_members_as_percent_of_their_mean_size": 24.4}, "HSE06 against r²SCAN": {"on_each_member's_sign": {"agree": 4, "disagree": 0, "too_close_to_tell": 2}, "on_each_pair's_order": {"agree": 11, "disagree": 0, "too_close_to_tell": 4}, "mean_difference": -0.0133, "mean_absolute_difference_as_percent_of_the_mean_size": 3.3, "mean_absolute_difference_in_changes_between_members_as_percent_of_their_mean_size": 3.9}, "RPBE against r²SCAN": {"on_each_member's_sign": {"agree": 4, "disagree": 0, "too_close_to_tell": 1}, "on_each_pair's_order": {"agree": 10, "disagree": 0}, "mean_difference": -0.042, "mean_absolute_difference_as_percent_of_the_mean_size": 8.0, "mean_absolute_difference_in_changes_between_members_as_percent_of_their_mean_size": 6.6}}}, {"quantity": "N 1s binding energy from the Fermi level, in eV", "methods_and_checks": ["Plane-wave PAW DFT in VASP 6.6.1, as the difference of total energies with and without a core hole, corrected on a surface for the hole's periodic images. Each functional takes the same structure, which r²SCAN+rVV10 in our DFT code relaxed, mostly from a learned potential's proposal. Each element's binding energies are tied to one measured line, so the functionals' agreement on their size shows little, and it's their changes between members that test them. The runs have a frozen core, and on our test molecules r²SCAN's 2p shifts of Al, Si, P and S were on average 6 to 7% larger than all-electron PySCF's, by up to 0.6 eV, and some metals' were off by as large a share or more. A small shift whose initial- and final-state parts nearly cancel can be off by a larger one. A member with unlike atoms of an element gives the sort that its note names. Unless the quantity names an element, that atom can be of another element from one member to the next, as the one that binds comes first. Outside metals each face has its own zero, its vacuum level, so a change of binding energy between faces includes that of their potentials, and spectra wouldn't show it as it stands. Members can differ in their site and coverage, and their own records have the known errors."], "members": [{"member": "bare Ru(0001)", "note": "1s of N in Ta(NMe2)5, bonded to 2 C and Ta, and to Ru of the surface; its sort is unchecked against measurements", "r²SCAN": 398.35, "RPBE": 398.37, "PBEsol": 398.53}, {"member": "Ru(0001), with a quarter layer of O in hcp hollows (2×2)", "note": "1s of N in Ta(NMe2)5, bonded to 2 C and Ta; its own record has a doubt; its sort is unchecked against measurements. With a hole in every cell the work function is under 2 eV, so the species probably draws too many electrons.", "r²SCAN": 397.83, "RPBE": 397.88, "PBEsol": 397.97}, {"member": "bare Mo(110)", "note": "1s of N in Ta(NMe2)5, bonded to 2 C and Ta, and to Mo of the surface; its own record has a doubt; its sort is unchecked against measurements", "r²SCAN": 398.55, "RPBE": 398.56, "PBEsol": 398.7}, {"member": "bare W(110)", "note": "1s of N in Ta(NMe2)5, bonded to 2 C and Ta, and to W of the surface; its own record has a doubt; its sort is unchecked against measurements", "r²SCAN": 398.54, "RPBE": 398.55, "PBEsol": 398.7}, {"member": "bare TiN(100)", "note": "1s of N in Ta(NMe2)5, bonded to 2 C and Ta, and to Ti of the surface; its sort is unchecked against measurements", "r²SCAN": 398.93, "RPBE": 398.86, "PBEsol": 398.98}], "agreement": {"margin": 0.1, "all methods": {"on_each_member's_sign": {"agree": 5, "disagree": 0}, "on_each_pair's_order": {"agree": 9, "disagree": 0, "too_close_to_tell": 1}}, "RPBE against r²SCAN": {"on_each_member's_sign": {"agree": 5, "disagree": 0}, "on_each_pair's_order": {"agree": 9, "disagree": 0, "too_close_to_tell": 1}, "mean_difference": 0.004, "mean_absolute_difference_as_percent_of_the_mean_size": 0.0, "mean_absolute_difference_in_changes_between_members_as_percent_of_their_mean_size": 10.4}, "PBEsol against r²SCAN": {"on_each_member's_sign": {"agree": 5, "disagree": 0}, "on_each_pair's_order": {"agree": 9, "disagree": 0, "too_close_to_tell": 1}, "mean_difference": 0.136, "mean_absolute_difference_as_percent_of_the_mean_size": 0.0, "mean_absolute_difference_in_changes_between_members_as_percent_of_their_mean_size": 11.7}}}, {"quantity": "shift from free Ta(NMe2)5's N bonded to 2 C and Ta, in eV", "methods_and_checks": ["Plane-wave PAW DFT in VASP 6.6.1, as the difference of total energies with and without a core hole, corrected on a surface for the hole's periodic images. Each functional takes the same structure, which r²SCAN+rVV10 in our DFT code relaxed, mostly from a learned potential's proposal. Each element's binding energies are tied to one measured line, so the functionals' agreement on their size shows little, and it's their changes between members that test them. The runs have a frozen core, and on our test molecules r²SCAN's 2p shifts of Al, Si, P and S were on average 6 to 7% larger than all-electron PySCF's, by up to 0.6 eV, and some metals' were off by as large a share or more. A small shift whose initial- and final-state parts nearly cancel can be off by a larger one. A member with unlike atoms of an element gives the sort that its note names. Unless the quantity names an element, that atom can be of another element from one member to the next, as the one that binds comes first. Outside metals each face has its own zero, its vacuum level, so a change of binding energy between faces includes that of their potentials, and spectra wouldn't show it as it stands. Members can differ in their site and coverage, and their own records have the known errors."], "members": [{"member": "bare Ru(0001)", "note": "1s of N in Ta(NMe2)5, bonded to 2 C and Ta, and to Ru of the surface; counted from free Ta(NMe2)5's N bonded to 2 C and Ta (the mean of 5 such atoms, at 402.88 eV in r²SCAN, which lie from 402.74 to 403.32); its sort is unchecked against measurements", "RPBE": 0.41, "PBEsol": 0.65}, {"member": "Ru(0001), with a quarter layer of O in hcp hollows (2×2)", "note": "1s of N in Ta(NMe2)5, bonded to 2 C and Ta; counted from free Ta(NMe2)5's N bonded to 2 C and Ta (the mean of 5 such atoms, at 402.88 eV in r²SCAN, which lie from 402.74 to 403.32); its own record has a doubt; its sort is unchecked against measurements. With a hole in every cell the work function is under 2 eV, so the species probably draws too many electrons.", "r²SCAN": 0.16, "RPBE": 0.07, "PBEsol": 0.22}, {"member": "bare Mo(110)", "note": "1s of N in Ta(NMe2)5, bonded to 2 C and Ta, and to Mo of the surface; counted from free Ta(NMe2)5's N bonded to 2 C and Ta (the mean of 5 such atoms, at 402.88 eV in r²SCAN, which lie from 402.74 to 403.32); its own record has a doubt; its sort is unchecked against measurements", "RPBE": 0.17, "PBEsol": 0.39}, {"member": "bare W(110)", "note": "1s of N in Ta(NMe2)5, bonded to 2 C and Ta, and to W of the surface; counted from free Ta(NMe2)5's N bonded to 2 C and Ta (the mean of 5 such atoms, at 402.88 eV in r²SCAN, which lie from 402.74 to 403.32); its own record has a doubt; its sort is unchecked against measurements", "r²SCAN": 0.57, "RPBE": 0.41, "PBEsol": 0.56}, {"member": "bare TiN(100)", "note": "1s of N in Ta(NMe2)5, bonded to 2 C and Ta, and to Ti of the surface; counted from free Ta(NMe2)5's N bonded to 2 C and Ta (the mean of 5 such atoms, at 402.88 eV in r²SCAN, which lie from 402.74 to 403.32); its sort is unchecked against measurements", "RPBE": -1.35, "PBEsol": -1.17}, {"member": "Si(100)-(2×1), with one H on each dimer atom", "note": "1s of N in Ta(NMe2)5 (which has no bond to the surface), bonded to 2 C and Ta; the mean of 4 at -0.83 and 1 at -0.65 in r²SCAN; counted from free Ta(NMe2)5's N bonded to 2 C and Ta (the mean of 4 such atoms, at 402.77 eV in r²SCAN, which lie from 402.74 to 402.81) and free Ta(NMe2)5's N bonded to 2 C and Ta (the one at 403.32 eV in r²SCAN, 1.45, 1.45 and 1.98 Å from its heavy neighbours); its sort is unchecked against measurements", "r²SCAN": -0.8, "HSE06": -0.83, "PBEsol": -0.83}, {"member": "β-Si₃N₄(0001) with 6.0 NH₂ and 6.0 NH per nm²", "note": "1s of N in Ta(NMe2)5 (which has no bond to the surface), bonded to 2 C and Ta; the mean of 4 at -0.81 and 1 at -0.96 in r²SCAN; counted from free Ta(NMe2)5's N bonded to 2 C and Ta (the mean of 4 such atoms, at 402.77 eV in r²SCAN, which lie from 402.74 to 402.81) and free Ta(NMe2)5's N bonded to 2 C and Ta (the one at 403.32 eV in r²SCAN, 1.45, 1.45 and 1.98 Å from its heavy neighbours); its sort is unchecked against measurements", "r²SCAN": -0.84, "HSE06": -0.86, "PBEsol": -0.88}, {"member": "hydroxylated α-Al₂O₃(0001), with 15.3 bridging OH per nm²", "note": "1s of N in Ta(NMe2)5 (which has no bond to the surface), bonded to 2 C and Ta; the mean of 4 at -0.77 and 1 at -0.58 in r²SCAN; counted from free Ta(NMe2)5's N bonded to 2 C and Ta (the mean of 4 such atoms, at 402.77 eV in r²SCAN, which lie from 402.74 to 402.81) and free Ta(NMe2)5's N bonded to 2 C and Ta (the one at 403.32 eV in r²SCAN, 1.45, 1.45 and 1.98 Å from its heavy neighbours); its sort is unchecked against measurements", "r²SCAN": -0.73, "HSE06": -0.75, "PBEsol": -0.76}, {"member": "hydroxylated monoclinic HfO₂(-111), with 2.3 terminal OH and 2.3 bridging OH per nm²", "note": "1s of N in Ta(NMe2)5, bonded to 2 C and Ta; counted from free Ta(NMe2)5's N bonded to 2 C and Ta (the mean of 5 such atoms, at 402.88 eV in r²SCAN, which lie from 402.74 to 403.32); its sort is unchecked against measurements", "r²SCAN": -0.73, "HSE06": -0.77, "PBEsol": -0.74}, {"member": "amorphous SiO₂ with 4.1 OH per nm²", "note": "1s of N in Ta(NMe2)5 (which has no bond to the surface), bonded to 2 C and Ta; the mean of 4 at -0.03 and 1 at 0.38 in r²SCAN; counted from free Ta(NMe2)5's N bonded to 2 C and Ta (the mean of 4 such atoms, at 402.77 eV in r²SCAN, which lie from 402.74 to 402.81) and free Ta(NMe2)5's N bonded to 2 C and Ta (the one at 403.32 eV in r²SCAN, 1.45, 1.45 and 1.98 Å from its heavy neighbours); its sort is unchecked against measurements", "r²SCAN": 0.06, "HSE06": 0.03, "PBEsol": 0.02}, {"member": "α-cristobalite SiO₂(101) with 4.9 single silanols per nm²", "note": "1s of N in Ta(NMe2)5 (which has no bond to the surface), bonded to 2 C and Ta; counted from free Ta(NMe2)5's N bonded to 2 C and Ta (the mean of 5 such atoms, at 402.88 eV in r²SCAN, which lie from 402.74 to 403.32); its sort is unchecked against measurements", "r²SCAN": 0.0, "HSE06": -0.02, "PBEsol": -0.03}]}, {"quantity": "C 1s binding energy from the Fermi level, in eV", "methods_and_checks": ["Plane-wave PAW DFT in VASP 6.6.1, as the difference of total energies with and without a core hole, corrected on a surface for the hole's periodic images. Each functional takes the same structure, which r²SCAN+rVV10 in our DFT code relaxed, mostly from a learned potential's proposal. Each element's binding energies are tied to one measured line, so the functionals' agreement on their size shows little, and it's their changes between members that test them. The runs have a frozen core, and on our test molecules r²SCAN's 2p shifts of Al, Si, P and S were on average 6 to 7% larger than all-electron PySCF's, by up to 0.6 eV, and some metals' were off by as large a share or more. A small shift whose initial- and final-state parts nearly cancel can be off by a larger one. A member with unlike atoms of an element gives the sort that its note names. Unless the quantity names an element, that atom can be of another element from one member to the next, as the one that binds comes first. Outside metals each face has its own zero, its vacuum level, so a change of binding energy between faces includes that of their potentials, and spectra wouldn't show it as it stands. Members can differ in their site and coverage, and their own records have the known errors."], "members": [{"member": "bare Ru(0001)", "note": "1s of C in Ta(NMe2)5, bonded to 3 H and N, and to Ru of the surface; its sort is unchecked against measurements", "r²SCAN": 285.15, "RPBE": 285.11, "PBEsol": 285.1}, {"member": "Ru(0001), with a quarter layer of O in hcp hollows (2×2)", "note": "1s of C in Ta(NMe2)5, bonded to 3 H and N; its own record has a doubt; its sort is unchecked against measurements. With a hole in every cell the work function is under 2 eV, so the species probably draws too many electrons.", "r²SCAN": 285.61, "RPBE": 285.67, "PBEsol": 285.56}, {"member": "bare Mo(110)", "note": "1s of C in Ta(NMe2)5, bonded to 3 H and N, and to Mo of the surface; its own record has a doubt; its sort is unchecked against measurements", "r²SCAN": 285.41, "RPBE": 285.38, "PBEsol": 285.39}, {"member": "bare W(110)", "note": "1s of C in Ta(NMe2)5, bonded to 3 H and N, and to W of the surface; its own record has a doubt; its sort is unchecked against measurements", "r²SCAN": 285.28, "RPBE": 285.27, "PBEsol": 285.29}, {"member": "bare TiN(100)", "note": "1s of C in Ta(NMe2)5, bonded to 3 H and N; its own record has a doubt; its sort is unchecked against measurements. With a hole in every cell the work function is under 2 eV, so the species probably draws too many electrons.", "r²SCAN": 286.17, "RPBE": 286.06, "PBEsol": 286.0}], "agreement": {"margin": 0.1, "all methods": {"on_each_member's_sign": {"agree": 5, "disagree": 0}, "on_each_pair's_order": {"agree": 9, "disagree": 0, "too_close_to_tell": 1}}, "RPBE against r²SCAN": {"on_each_member's_sign": {"agree": 5, "disagree": 0}, "on_each_pair's_order": {"agree": 10, "disagree": 0}, "mean_difference": -0.026, "mean_absolute_difference_as_percent_of_the_mean_size": 0.0, "mean_absolute_difference_in_changes_between_members_as_percent_of_their_mean_size": 15.6}, "PBEsol against r²SCAN": {"on_each_member's_sign": {"agree": 5, "disagree": 0}, "on_each_pair's_order": {"agree": 9, "disagree": 0, "too_close_to_tell": 1}, "mean_difference": -0.056, "mean_absolute_difference_as_percent_of_the_mean_size": 0.0, "mean_absolute_difference_in_changes_between_members_as_percent_of_their_mean_size": 16.5}}}, {"quantity": "shift from free Ta(NMe2)5's C bonded to 3 H and N, in eV", "methods_and_checks": ["Plane-wave PAW DFT in VASP 6.6.1, as the difference of total energies with and without a core hole, corrected on a surface for the hole's periodic images. Each functional takes the same structure, which r²SCAN+rVV10 in our DFT code relaxed, mostly from a learned potential's proposal. Each element's binding energies are tied to one measured line, so the functionals' agreement on their size shows little, and it's their changes between members that test them. The runs have a frozen core, and on our test molecules r²SCAN's 2p shifts of Al, Si, P and S were on average 6 to 7% larger than all-electron PySCF's, by up to 0.6 eV, and some metals' were off by as large a share or more. A small shift whose initial- and final-state parts nearly cancel can be off by a larger one. A member with unlike atoms of an element gives the sort that its note names. Unless the quantity names an element, that atom can be of another element from one member to the next, as the one that binds comes first. Outside metals each face has its own zero, its vacuum level, so a change of binding energy between faces includes that of their potentials, and spectra wouldn't show it as it stands. Members can differ in their site and coverage, and their own records have the known errors."], "members": [{"member": "bare Ru(0001)", "note": "1s of C in Ta(NMe2)5, bonded to 3 H and N, and to Ru of the surface; counted from free Ta(NMe2)5's C bonded to 3 H and N; its sort is unchecked against measurements", "RPBE": -0.61, "PBEsol": -0.37}, {"member": "Ru(0001), with a quarter layer of O in hcp hollows (2×2)", "note": "1s of C in Ta(NMe2)5, bonded to 3 H and N; counted from free Ta(NMe2)5's C bonded to 3 H and N; its own record has a doubt; its sort is unchecked against measurements. With a hole in every cell the work function is under 2 eV, so the species probably draws too many electrons.", "r²SCAN": 0.15, "RPBE": 0.1, "PBEsol": 0.22}, {"member": "bare Mo(110)", "note": "1s of C in Ta(NMe2)5, bonded to 3 H and N, and to Mo of the surface; counted from free Ta(NMe2)5's C bonded to 3 H and N; its own record has a doubt; its sort is unchecked against measurements", "r²SCAN": -0.63, "RPBE": -0.76}, {"member": "bare W(110)", "note": "1s of C in Ta(NMe2)5, bonded to 3 H and N, and to W of the surface; counted from free Ta(NMe2)5's C bonded to 3 H and N; its own record has a doubt; its sort is unchecked against measurements", "RPBE": -0.63, "PBEsol": -0.44}, {"member": "bare TiN(100)", "note": "1s of C in Ta(NMe2)5, bonded to 3 H and N; counted from free Ta(NMe2)5's C bonded to 3 H and N; its own record has a doubt; its sort is unchecked against measurements. With a hole in every cell the work function is under 2 eV, so the species probably draws too many electrons.", "r²SCAN": -1.79, "RPBE": -1.9, "PBEsol": -1.75}, {"member": "Si(100)-(2×1), with one H on each dimer atom", "note": "1s of C in Ta(NMe2)5 (which has no bond to the surface), bonded to 3 H and N; counted from free Ta(NMe2)5's C bonded to 3 H and N; its sort is unchecked against measurements", "r²SCAN": -0.93, "HSE06": -0.95, "PBEsol": -0.96}, {"member": "β-Si₃N₄(0001) with 6.0 NH₂ and 6.0 NH per nm²", "note": "1s of C in Ta(NMe2)5 (which has no bond to the surface), bonded to 3 H and N; counted from free Ta(NMe2)5's C bonded to 3 H and N; its sort is unchecked against measurements", "r²SCAN": -0.72, "HSE06": -0.72, "PBEsol": -0.75}, {"member": "hydroxylated α-Al₂O₃(0001), with 15.3 bridging OH per nm²", "note": "1s of C in Ta(NMe2)5 (which has no bond to the surface), bonded to 3 H and N; counted from free Ta(NMe2)5's C bonded to 3 H and N; its sort is unchecked against measurements. Of its like atoms that share a line, only the one with the hole gives the shift. They differ in the gas, so a step to another member can include a change of atom.", "r²SCAN": -0.73, "HSE06": -0.73, "PBEsol": -0.76}, {"member": "hydroxylated monoclinic HfO₂(-111), with 2.3 terminal OH and 2.3 bridging OH per nm²", "note": "1s of C in Ta(NMe2)5, bonded to 3 H and N; counted from free Ta(NMe2)5's C bonded to 3 H and N; its sort is unchecked against measurements", "r²SCAN": -0.4, "HSE06": -0.42, "PBEsol": -0.42}, {"member": "amorphous SiO₂ with 4.1 OH per nm²", "note": "1s of C in Ta(NMe2)5 (which has no bond to the surface), bonded to 3 H and N; counted from free Ta(NMe2)5's C bonded to 3 H and N; its sort is unchecked against measurements. Of its like atoms that share a line, only the one with the hole gives the shift. They differ in the gas, so a step to another member can include a change of atom.", "r²SCAN": -0.05, "HSE06": -0.05, "PBEsol": -0.08}, {"member": "α-cristobalite SiO₂(101) with 4.9 single silanols per nm²", "note": "1s of C in Ta(NMe2)5 (which has no bond to the surface), bonded to 3 H and N; counted from free Ta(NMe2)5's C bonded to 3 H and N; its sort is unchecked against measurements", "r²SCAN": -0.15, "HSE06": -0.15, "PBEsol": -0.17}]}, {"quantity": "shift from the substrate's own line, of a surface atom that the species has changed, in eV", "methods_and_checks": ["Plane-wave PAW DFT in VASP 6.6.1, as the difference of total energies with and without a core hole, corrected on a surface for the hole's periodic images. Each functional takes the same structure, which r²SCAN+rVV10 in our DFT code relaxed, mostly from a learned potential's proposal. Each element's binding energies are tied to one measured line, so the functionals' agreement on their size shows little, and it's their changes between members that test them. The runs have a frozen core, and on our test molecules r²SCAN's 2p shifts of Al, Si, P and S were on average 6 to 7% larger than all-electron PySCF's, by up to 0.6 eV, and some metals' were off by as large a share or more. A small shift whose initial- and final-state parts nearly cancel can be off by a larger one. A member with unlike atoms of an element gives the sort that its note names. Unless the quantity names an element, that atom can be of another element from one member to the next, as the one that binds comes first. Outside metals each face has its own zero, its vacuum level, so a change of binding energy between faces includes that of their potentials, and spectra wouldn't show it as it stands. Members can differ in their site and coverage, and their own records have the known errors."], "members": [{"member": "bare Ru(0001)", "note": "3d5/2 of surface Ru bonded to 9 Ru, and to N and Ta of the species; its sort is unchecked against measurements", "r²SCAN": -0.22, "RPBE": -0.21, "PBEsol": -0.19}, {"member": "Ru(0001), with a quarter layer of O in hcp hollows (2×2)", "note": "3d5/2 of surface Ru bonded to H and 9 Ru; its sort is unchecked against measurements", "r²SCAN": -0.44, "RPBE": -0.42, "PBEsol": -0.39}, {"member": "bare Mo(110)", "note": "3d5/2 of surface Mo bonded to 10 Mo, and to N and Ta of the species; its own record has a doubt; its sort is unchecked against measurements", "r²SCAN": -0.1, "RPBE": -0.11, "PBEsol": -0.11}, {"member": "bare W(110)", "note": "4f7/2 of surface W bonded to 10 W, and to N and Ta of the species; its own record has a doubt; its sort is unchecked against measurements", "r²SCAN": -0.12, "RPBE": -0.11, "PBEsol": -0.11}, {"member": "bare TiN(100)", "note": "2p3/2 of surface Ti bonded to 5 N, and to N of the species; its sort is unchecked against measurements", "r²SCAN": 0.19, "RPBE": 0.15, "PBEsol": 0.14}, {"member": "hydroxylated monoclinic HfO₂(-111), with 2.3 terminal OH and 2.3 bridging OH per nm²", "note": "1s of surface O bonded to H and Hf, and to Ta of the species; its sort is unchecked against measurements", "r²SCAN": 0.74, "HSE06": 0.71, "PBEsol": 0.57}], "agreement": {"margin": 0.1, "all methods": {"on_each_member's_sign": {"agree": 5, "disagree": 0, "too_close_to_tell": 1}, "on_each_pair's_order": {"agree": 12, "disagree": 0, "too_close_to_tell": 3}}, "PBEsol against r²SCAN": {"on_each_member's_sign": {"agree": 5, "disagree": 0, "too_close_to_tell": 1}, "on_each_pair's_order": {"agree": 12, "disagree": 0, "too_close_to_tell": 3}, "mean_difference": -0.0233, "mean_absolute_difference_as_percent_of_the_mean_size": 17.7, "mean_absolute_difference_in_changes_between_members_as_percent_of_their_mean_size": 19.0}, "RPBE against r²SCAN": {"on_each_member's_sign": {"agree": 4, "disagree": 0, "too_close_to_tell": 1}, "on_each_pair's_order": {"agree": 7, "disagree": 0, "too_close_to_tell": 3}, "mean_difference": -0.002, "mean_absolute_difference_as_percent_of_the_mean_size": 8.4, "mean_absolute_difference_in_changes_between_members_as_percent_of_their_mean_size": 10.1}}}, {"quantity": "Ta 4f7/2 binding energy from the clean face's vacuum level, in eV", "methods_and_checks": ["Plane-wave PAW DFT in VASP 6.6.1, as the difference of total energies with and without a core hole, corrected on a surface for the hole's periodic images. Each functional takes the same structure, which r²SCAN+rVV10 in our DFT code relaxed, mostly from a learned potential's proposal. Each element's binding energies are tied to one measured line, so the functionals' agreement on their size shows little, and it's their changes between members that test them. The runs have a frozen core, and on our test molecules r²SCAN's 2p shifts of Al, Si, P and S were on average 6 to 7% larger than all-electron PySCF's, by up to 0.6 eV, and some metals' were off by as large a share or more. A small shift whose initial- and final-state parts nearly cancel can be off by a larger one. A member with unlike atoms of an element gives the sort that its note names. Unless the quantity names an element, that atom can be of another element from one member to the next, as the one that binds comes first. Outside metals each face has its own zero, its vacuum level, so a change of binding energy between faces includes that of their potentials, and spectra wouldn't show it as it stands. Members can differ in their site and coverage, and their own records have the known errors."], "members": [{"member": "Si(100)-(2×1), with one H on each dimer atom", "note": "4f7/2 of Ta in Ta(NMe2)5 (which has no bond to the surface), bonded to 5 N; its sort is unchecked against measurements", "r²SCAN": 28.69, "HSE06": 28.62, "PBEsol": 28.18}, {"member": "β-Si₃N₄(0001) with 6.0 NH₂ and 6.0 NH per nm²", "note": "4f7/2 of Ta in Ta(NMe2)5 (which has no bond to the surface), bonded to 5 N; its sort is unchecked against measurements", "r²SCAN": 28.63, "HSE06": 28.59, "PBEsol": 28.12}, {"member": "hydroxylated α-Al₂O₃(0001), with 15.3 bridging OH per nm²", "note": "4f7/2 of Ta in Ta(NMe2)5 (which has no bond to the surface), bonded to 5 N; its sort is unchecked against measurements", "r²SCAN": 28.72, "HSE06": 28.68, "PBEsol": 28.2}, {"member": "hydroxylated monoclinic HfO₂(-111), with 2.3 terminal OH and 2.3 bridging OH per nm²", "note": "4f7/2 of Ta in Ta(NMe2)5, bonded to 5 N, and to O of the surface; its sort is unchecked against measurements", "r²SCAN": 29.17, "HSE06": 29.14, "PBEsol": 28.63}, {"member": "amorphous SiO₂ with 4.1 OH per nm²", "note": "4f7/2 of Ta in Ta(NMe2)5 (which has no bond to the surface), bonded to 5 N; its sort is unchecked against measurements", "r²SCAN": 29.46, "HSE06": 29.4, "PBEsol": 28.94}, {"member": "α-cristobalite SiO₂(101) with 4.9 single silanols per nm²", "note": "4f7/2 of Ta in Ta(NMe2)5 (which has no bond to the surface), bonded to 5 N; its sort is unchecked against measurements", "r²SCAN": 29.42, "HSE06": 29.39, "PBEsol": 28.91}], "agreement": {"margin": 0.1, "all methods": {"on_each_member's_sign": {"agree": 6, "disagree": 0}, "on_each_pair's_order": {"agree": 11, "disagree": 0, "too_close_to_tell": 4}}, "HSE06 against r²SCAN": {"on_each_member's_sign": {"agree": 6, "disagree": 0}, "on_each_pair's_order": {"agree": 11, "disagree": 0, "too_close_to_tell": 4}, "mean_difference": -0.045, "mean_absolute_difference_as_percent_of_the_mean_size": 0.2, "mean_absolute_difference_in_changes_between_members_as_percent_of_their_mean_size": 4.3}, "PBEsol against r²SCAN": {"on_each_member's_sign": {"agree": 6, "disagree": 0}, "on_each_pair's_order": {"agree": 11, "disagree": 0, "too_close_to_tell": 4}, "mean_difference": -0.518, "mean_absolute_difference_as_percent_of_the_mean_size": 1.8, "mean_absolute_difference_in_changes_between_members_as_percent_of_their_mean_size": 2.8}}}, {"quantity": "N 1s binding energy from the clean face's vacuum level, in eV", "methods_and_checks": ["Plane-wave PAW DFT in VASP 6.6.1, as the difference of total energies with and without a core hole, corrected on a surface for the hole's periodic images. Each functional takes the same structure, which r²SCAN+rVV10 in our DFT code relaxed, mostly from a learned potential's proposal. Each element's binding energies are tied to one measured line, so the functionals' agreement on their size shows little, and it's their changes between members that test them. The runs have a frozen core, and on our test molecules r²SCAN's 2p shifts of Al, Si, P and S were on average 6 to 7% larger than all-electron PySCF's, by up to 0.6 eV, and some metals' were off by as large a share or more. A small shift whose initial- and final-state parts nearly cancel can be off by a larger one. A member with unlike atoms of an element gives the sort that its note names. Unless the quantity names an element, that atom can be of another element from one member to the next, as the one that binds comes first. Outside metals each face has its own zero, its vacuum level, so a change of binding energy between faces includes that of their potentials, and spectra wouldn't show it as it stands. Members can differ in their site and coverage, and their own records have the known errors."], "members": [{"member": "Si(100)-(2×1), with one H on each dimer atom", "note": "1s of N in Ta(NMe2)5 (which has no bond to the surface), bonded to 2 C and Ta; the mean of 4 at 401.94 and 1 at 402.67 in r²SCAN; its sort is unchecked against measurements", "r²SCAN": 402.09, "HSE06": 402.11, "PBEsol": 402.23}, {"member": "β-Si₃N₄(0001) with 6.0 NH₂ and 6.0 NH per nm²", "note": "1s of N in Ta(NMe2)5 (which has no bond to the surface), bonded to 2 C and Ta; the mean of 4 at 401.96 and 1 at 402.36 in r²SCAN; its sort is unchecked against measurements", "r²SCAN": 402.04, "HSE06": 402.08, "PBEsol": 402.17}, {"member": "hydroxylated α-Al₂O₃(0001), with 15.3 bridging OH per nm²", "note": "1s of N in Ta(NMe2)5 (which has no bond to the surface), bonded to 2 C and Ta; the mean of 4 at 402.00 and 1 at 402.74 in r²SCAN; its sort is unchecked against measurements", "r²SCAN": 402.15, "HSE06": 402.19, "PBEsol": 402.29}, {"member": "hydroxylated monoclinic HfO₂(-111), with 2.3 terminal OH and 2.3 bridging OH per nm²", "note": "1s of N in Ta(NMe2)5, bonded to 2 C and Ta; its sort is unchecked against measurements", "r²SCAN": 402.15, "HSE06": 402.17, "PBEsol": 402.31}, {"member": "amorphous SiO₂ with 4.1 OH per nm²", "note": "1s of N in Ta(NMe2)5 (which has no bond to the surface), bonded to 2 C and Ta; the mean of 4 at 402.75 and 1 at 403.70 in r²SCAN; its sort is unchecked against measurements", "r²SCAN": 402.94, "HSE06": 402.98, "PBEsol": 403.07}, {"member": "α-cristobalite SiO₂(101) with 4.9 single silanols per nm²", "note": "1s of N in Ta(NMe2)5 (which has no bond to the surface), bonded to 2 C and Ta; its sort is unchecked against measurements", "r²SCAN": 402.88, "HSE06": 402.92, "PBEsol": 403.02}], "agreement": {"margin": 0.1, "all methods": {"on_each_member's_sign": {"agree": 6, "disagree": 0}, "on_each_pair's_order": {"agree": 9, "disagree": 0, "too_close_to_tell": 6}}, "HSE06 against r²SCAN": {"on_each_member's_sign": {"agree": 6, "disagree": 0}, "on_each_pair's_order": {"agree": 9, "disagree": 0, "too_close_to_tell": 6}, "mean_difference": 0.0333, "mean_absolute_difference_as_percent_of_the_mean_size": 0.0, "mean_absolute_difference_in_changes_between_members_as_percent_of_their_mean_size": 2.3}, "PBEsol against r²SCAN": {"on_each_member's_sign": {"agree": 6, "disagree": 0}, "on_each_pair's_order": {"agree": 10, "disagree": 0, "too_close_to_tell": 5}, "mean_difference": 0.14, "mean_absolute_difference_as_percent_of_the_mean_size": 0.0, "mean_absolute_difference_in_changes_between_members_as_percent_of_their_mean_size": 2.6}}}, {"quantity": "C 1s binding energy from the clean face's vacuum level, in eV", "methods_and_checks": ["Plane-wave PAW DFT in VASP 6.6.1, as the difference of total energies with and without a core hole, corrected on a surface for the hole's periodic images. Each functional takes the same structure, which r²SCAN+rVV10 in our DFT code relaxed, mostly from a learned potential's proposal. Each element's binding energies are tied to one measured line, so the functionals' agreement on their size shows little, and it's their changes between members that test them. The runs have a frozen core, and on our test molecules r²SCAN's 2p shifts of Al, Si, P and S were on average 6 to 7% larger than all-electron PySCF's, by up to 0.6 eV, and some metals' were off by as large a share or more. A small shift whose initial- and final-state parts nearly cancel can be off by a larger one. A member with unlike atoms of an element gives the sort that its note names. Unless the quantity names an element, that atom can be of another element from one member to the next, as the one that binds comes first. Outside metals each face has its own zero, its vacuum level, so a change of binding energy between faces includes that of their potentials, and spectra wouldn't show it as it stands. Members can differ in their site and coverage, and their own records have the known errors."], "members": [{"member": "Si(100)-(2×1), with one H on each dimer atom", "note": "1s of C in Ta(NMe2)5 (which has no bond to the surface), bonded to 3 H and N; its sort is unchecked against measurements", "r²SCAN": 289.74, "HSE06": 289.73, "PBEsol": 289.69}, {"member": "β-Si₃N₄(0001) with 6.0 NH₂ and 6.0 NH per nm²", "note": "1s of C in Ta(NMe2)5 (which has no bond to the surface), bonded to 3 H and N; its sort is unchecked against measurements", "r²SCAN": 289.95, "HSE06": 289.97, "PBEsol": 289.9}, {"member": "hydroxylated α-Al₂O₃(0001), with 15.3 bridging OH per nm²", "note": "1s of C in Ta(NMe2)5 (which has no bond to the surface), bonded to 3 H and N; its sort is unchecked against measurements", "r²SCAN": 289.86, "HSE06": 289.88, "PBEsol": 289.81}, {"member": "hydroxylated monoclinic HfO₂(-111), with 2.3 terminal OH and 2.3 bridging OH per nm²", "note": "1s of C in Ta(NMe2)5, bonded to 3 H and N; its sort is unchecked against measurements", "r²SCAN": 290.27, "HSE06": 290.26, "PBEsol": 290.23}, {"member": "amorphous SiO₂ with 4.1 OH per nm²", "note": "1s of C in Ta(NMe2)5 (which has no bond to the surface), bonded to 3 H and N; its sort is unchecked against measurements", "r²SCAN": 290.55, "HSE06": 290.56, "PBEsol": 290.49}, {"member": "α-cristobalite SiO₂(101) with 4.9 single silanols per nm²", "note": "1s of C in Ta(NMe2)5 (which has no bond to the surface), bonded to 3 H and N; its sort is unchecked against measurements", "r²SCAN": 290.52, "HSE06": 290.54, "PBEsol": 290.48}], "agreement": {"margin": 0.1, "all methods": {"on_each_member's_sign": {"agree": 6, "disagree": 0}, "on_each_pair's_order": {"agree": 13, "disagree": 0, "too_close_to_tell": 2}}, "HSE06 against r²SCAN": {"on_each_member's_sign": {"agree": 6, "disagree": 0}, "on_each_pair's_order": {"agree": 13, "disagree": 0, "too_close_to_tell": 2}, "mean_difference": 0.00833, "mean_absolute_difference_as_percent_of_the_mean_size": 0.0, "mean_absolute_difference_in_changes_between_members_as_percent_of_their_mean_size": 3.9}, "PBEsol against r²SCAN": {"on_each_member's_sign": {"agree": 6, "disagree": 0}, "on_each_pair's_order": {"agree": 13, "disagree": 0, "too_close_to_tell": 2}, "mean_difference": -0.0483, "mean_absolute_difference_as_percent_of_the_mean_size": 0.0, "mean_absolute_difference_in_changes_between_members_as_percent_of_their_mean_size": 2.0}}}]}